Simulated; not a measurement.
{"formula": "TaNi2Ir", "space_group": "Amm2", "property": "Bader charges", "method": {"name": "r²SCAN, with Bader's analysis of the density", "program": "our DFT code", "known_error": "In our tests on over 100 crystals, our DFT code's and VASP's mean charges of an element differed by 0.01 e in the median, and by about 0.3 e at most, in perchlorates, where our DFT code's match a calculation with all the electrons."}, "notes": ["Sites are numbered by element in the order of the structure's list, and are given only where an element's atoms differ by 0.05 e or more.", "A Bader charge is not an oxidation state: in a salt it's usually smaller, and in an alloy it also counts how the atoms share the space.", "Our own script averages the atoms' charges, and gives any maximum of the density on a bond between two like atoms of a non-metal or metalloid to those atoms.", "Electrons between the atoms, as in an electride, count as an atom's unless the density has a maximum there.", "The values leave out spin–orbit coupling."], "caution": "The crystal's structure or ground state is in some doubt; see the notes after the results.", "values": {"mean_charges_e": {"Ta": 1.55, "Ni": -0.26, "Ir": -1.04}, "charges_of_unlike_sites_e": {"Ni1": -0.21, "Ni2": -0.23, "Ni3": -0.3}, "mean_basin_volumes_Å3": {"Ta": 12.1, "Ni": 11.6, "Ir": 17.1}}, "structure": {"cell": {"a": 4.261, "b": 5.409, "c": 9.1}, "sites": [["Ta", "2a", 0, 0, 0], ["Ta", "2b", 0.5, 0, 0.3279], ["Ni", "2a", 0, 0, 0.5018], ["Ni", "2b", 0.5, 0, 0.829], ["Ni", "4d", 0, 0.2388, 0.7527], ["Ir", "4e", 0.5, 0.2401, 0.5851]], "relaxed_in": "r²SCAN", "starting_structure": "a calculated one, made by putting other elements into a structure from the Materials Project or the Crystallography Open Database and relaxing it with the learned potential PET-OMat"}, "ground_state": {"method": "r²SCAN", "program": "our DFT code", "energy_above_hull_meV_per_atom": 16, "magnetic_order": "none"}, "notes_on_the_results": {"notes": ["The remaining notes are on the crystal's structure and ground state.", "The crystal lies 16 meV per atom above another structure of this formula, one from OQMD in space group Cmcm."]}, "run_times": {"this_property": ["Our DFT code, r²SCAN single point with Bader charges (8 atoms, 864 k-points): 68 s on 4 vCPUs (AMD EPYC)."]}}